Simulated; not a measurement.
{"series": "Loss of H from MH2(NMe2) as a radical, in the gas", "what_changes": "the central atom, M", "about": "These values are gathered from the members' own records, and the series may have further members that aren't given here. A pair of members is compared in the methods that have both. The methods disagree on it if two put it in opposite orders, each by more than any stated margin, and it's otherwise too close to tell if one is within that margin. Signs are counted likewise. A percentage is null where the mean size is within the margin. Agreement between methods doesn't show that they're right.", "quantities": [{"quantity": "the reaction's enthalpy at 298 K, in kJ/mol", "methods_and_checks": ["Single points, in Gaussian bases, on PBE0-D3(BJ) structures, with shared vibrational and spin–orbit terms. CCSD(T) is in a triple-zeta basis, with MP2's correction to quadruple zeta. A member may never have been made. The check that follows covers only the members that are marked as within it. On 36 measured main-group bond enthalpies (nearly all to H, halogens or alkyls, and none of them to Ga or In), ωB97M-V is off by a mean of 10 kJ/mol (3.1%), and passes the marks that were set beforehand."], "members": [{"member": "BH2(NMe2)", "ωB97M-V": 450.3, "PBE0-D3(BJ)": 426.7, "r²SCAN-D4": 422.8, "ωB97M(2)": 446.3, "CCSD(T)": 444.2}, {"member": "AlH2(NMe2)", "ωB97M-V": 367.9, "PBE0-D3(BJ)": 338.3, "r²SCAN-D4": 341.4, "ωB97M(2)": 361.2, "CCSD(T)": 360.0}, {"member": "GaH2(NMe2)", "ωB97M-V": 344.7, "PBE0-D3(BJ)": 330.2, "r²SCAN-D4": 333.1, "ωB97M(2)": 345.4, "CCSD(T)": 348.1}, {"member": "InH2(NMe2)", "ωB97M-V": 306.9, "PBE0-D3(BJ)": 290.3, "r²SCAN-D4": 290.5, "ωB97M(2)": 303.4, "CCSD(T)": 304.1}], "agreement": {"margin": 4.0, "all methods": {"on_each_member's_sign": {"agree": 4, "disagree": 0}, "on_each_pair's_order": {"agree": 6, "disagree": 0}}, "PBE0-D3(BJ) against ωB97M-V": {"on_each_member's_sign": {"agree": 4, "disagree": 0}, "on_each_pair's_order": {"agree": 6, "disagree": 0}, "mean_difference": -21.1, "mean_absolute_difference_as_percent_of_the_mean_size": 5.7, "mean_absolute_difference_in_changes_between_members_as_percent_of_their_mean_size": 11.5}, "r²SCAN-D4 against ωB97M-V": {"on_each_member's_sign": {"agree": 4, "disagree": 0}, "on_each_pair's_order": {"agree": 6, "disagree": 0}, "mean_difference": -20.5, "mean_absolute_difference_as_percent_of_the_mean_size": 5.6, "mean_absolute_difference_in_changes_between_members_as_percent_of_their_mean_size": 12.7}, "ωB97M(2) against ωB97M-V": {"on_each_member's_sign": {"agree": 4, "disagree": 0}, "on_each_pair's_order": {"agree": 6, "disagree": 0}, "mean_difference": -3.38, "mean_absolute_difference_as_percent_of_the_mean_size": 1.0, "mean_absolute_difference_in_changes_between_members_as_percent_of_their_mean_size": 5.0}, "CCSD(T) against ωB97M-V": {"on_each_member's_sign": {"agree": 4, "disagree": 0}, "on_each_pair's_order": {"agree": 6, "disagree": 0}, "mean_difference": -3.35, "mean_absolute_difference_as_percent_of_the_mean_size": 1.4, "mean_absolute_difference_in_changes_between_members_as_percent_of_their_mean_size": 8.2}}}, {"quantity": "the length of the bond that breaks, in Å", "methods_and_checks": ["Relaxed in PBE0-D3(BJ), in the DFT code. On 33 measured gas-phase bond lengths, PBE0-D3(BJ) is off by a mean of 0.009 Å (0.5%), and passes the marks that were set beforehand."], "members": [{"member": "BH2(NMe2)", "PBE0-D3(BJ)": 1.197}, {"member": "AlH2(NMe2)", "PBE0-D3(BJ)": 1.583}, {"member": "GaH2(NMe2)", "PBE0-D3(BJ)": 1.546}, {"member": "InH2(NMe2)", "PBE0-D3(BJ)": 1.713}]}]}